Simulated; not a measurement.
{"formula": "TaNiTe2", "space_group": "P2_1/c", "property": "one free layer's structure and bands, and the energy to peel it off the crystal", "method": {"name": "r²SCAN+rVV10", "program": "dft", "known_error": "In our tests its exfoliation energies lay within the wide scatter of measurements for three crystals and 35% under the one measurement for a fourth, and of gapless layers only graphene has been compared, whose work function it put 0.3 eV too low."}, "notes": ["The layer's values leave out spin–orbit coupling.", "The shortest contact between the crystal's layers is Te–Te.", "The layer was relaxed with about 14 Å of vacuum between its images, keeping its symmetry, and wasn't tested for distortions or unstable vibrations. Its cell is converged to about 0.3% by its stress, with any steps made between relaxations in fixed cells.", "The space group and the ground state are the bulk crystal's, as are the sizes of the errors in the later notes, though their warnings about the method hold for the layer too."], "structure": {"free_layer": {"layer_group_in_its_standard_setting": "p2_1/b11", "cell": {"a": 6.243, "b": 7.851, "gamma": 90.0}, "columns": ["element", "x", "y", "height_Å"], "atoms": [["Ni", 0.1444, 0.4986, -0.837], ["Ni", 0.3556, 0.9986, -0.837], ["Ni", 0.6444, 0.0014, 0.837], ["Ni", 0.8556, 0.5014, 0.837], ["Ta", 0.511, 0.7021, -0.08], ["Ta", 0.989, 0.2021, -0.08], ["Ta", 0.011, 0.7979, 0.08], ["Ta", 0.489, 0.2979, 0.08], ["Te", 0.248, 0.7478, -2.313], ["Te", 0.252, 0.2478, -2.313], ["Te", 0.7496, 0.9815, -1.665], ["Te", 0.7504, 0.4815, -1.665], ["Te", 0.2496, 0.5185, 1.665], ["Te", 0.2504, 0.0185, 1.665], ["Te", 0.748, 0.7522, 2.313], ["Te", 0.752, 0.2522, 2.313]], "relaxed_in": "r²SCAN+rVV10"}, "bulk_crystal": {"cell": {"a": 8.325, "b": 6.244, "c": 7.884, "beta": 117.76}, "sites": [["Ni", "4e", 0.1163, 0.1436, 0.0578], ["Ta", "4e", 0.0078, 0.5076, 0.8001], ["Te", "4e", 0.222, 0.75, 0.1216], ["Te", "4e", 0.3151, 0.2491, 0.9062]], "relaxed_in": "r²SCAN+rVV10", "starting_structure": "a calculated one from the Open Quantum Materials Database"}}, "values": {"exfoliation_energy_meV_per_Å2": 24.1, "exfoliation_energy_meV_per_atom": 74, "layer_band_gap_eV": 0.0, "layer_states_at_fermi_level_per_eV_per_atom": 0.53, "layer_work_function_eV": 4.41, "layer_magnetic_order": "none", "layer_thickness_between_outermost_nuclei_Å": 4.63, "layer_strain_when_freed_percent": {"least": -0.4, "greatest": 0.0}, "layer_spacing_in_the_crystal_Å": 7.37, "shortest_contact_between_layers_Å": 3.92}, "ground_state": {"method": "r²SCAN+rVV10", "program": "dft", "energy_above_hull_meV_per_atom": 0, "magnetic_order": "none"}, "run_times": {"this_property": ["r²SCAN+rVV10 single point, 13 runs (16 atoms): from 21 s (63 k-points, cell with vacuum) to 98 s (63 k-points, spin-polarised, cell with vacuum) on 16 vCPUs (Intel Xeon), summing to 10 min.", "r²SCAN+rVV10 relaxation in a fixed cell, 4 runs (16 atoms, 63 k-points, cell with vacuum): from 28 s (5 steps) to 52 s (6 steps) on 16 vCPUs (Intel Xeon), summing to 2.7 min.", "r²SCAN+rVV10 single point with band energies (16 atoms, 63 k-points, bands at 92 k-points, cell with vacuum): 82 s on 16 vCPUs (Intel Xeon).", "Together these used 3.9 vCPU-hours."]}}